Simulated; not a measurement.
{"formula": "V4GaSiN2", "space_group": "P-6m2", "property": "electric field gradients and quadrupole couplings", "method": {"name": "r²SCAN", "program": "dft", "known_error": "In our tests on 74 crystals, none a known magnet or with a U, 83 quadrupole couplings lay typically 10% from the measured ones, but small ones can be far off, and in four salts with nearly degenerate d orbitals Fe's Mössbauer splittings were mostly 1.6 to 3 times too large."}, "notes": ["The gradients are for atoms at rest. Vzz is the tensor's principal value of largest size. A coupling is the size of eQVzz/h, for the isotope's tabulated quadrupole moment Q (Stone, IAEA, INDC(NDS)-0833, 2021). A site's number counts its element's sites in the structure's order.", "The gradients are those of the magnetic state, whose order, uneven filling of the orbitals or slight distortion can give a site a gradient or an asymmetry that the structure's symmetry forbids. Where it makes a site's atoms differ, the largest is given. An NQR line leaves out the hyperfine field of that order, which would split it."], "caution": "Some of these results are doubtful; see the notes after them.", "structure": {"cell": {"a": 2.873, "c": 12.75}, "sites": [["V", "2g", 0, 0, 0.3461], ["V", "2h", "1/3", "2/3", 0.1669], ["Ga", "1a", 0, 0, 0], ["Si", "1d", "1/3", "2/3", 0.5], ["N", "2i", "2/3", "1/3", 0.2555]], "relaxed_in": "r²SCAN", "starting_structure": "a calculated one from the Open Quantum Materials Database"}, "values": {"sites": {"V1": {"Vzz_1e21_V_per_m2": -1.3, "asymmetry": 0.19, "isotope": "51V", "quadrupole_coupling_size_MHz": 1.63, "highest_NQR_line_MHz": 0.348}, "V2": {"Vzz_1e21_V_per_m2": 0.74, "asymmetry": 0.64, "isotope": "51V", "quadrupole_coupling_size_MHz": 0.935, "highest_NQR_line_MHz": 0.192}, "Ga": {"Vzz_1e21_V_per_m2": -13.6, "asymmetry": 0.09, "Vzz_axis": "along c", "isotope": "69Ga", "quadrupole_coupling_size_MHz": 56.1, "highest_NQR_line_MHz": 28.1}, "Si": {"Vzz_1e21_V_per_m2": -7.45, "asymmetry": 0.07}, "N": {"Vzz_1e21_V_per_m2": 0.36, "asymmetry": 0.39, "isotope": "14N", "quadrupole_coupling_size_MHz": 0.176, "highest_NQR_line_MHz": 0.149}}}, "ground_state": {"method": "r²SCAN", "program": "dft", "energy_above_hull_meV_per_atom": 92, "magnetic_order": "antiferromagnetic"}, "notes_on_the_results": {"notes": ["By Löwdin's projections, Ga's p orbital along the axis of Vzz holds 1.06 electrons, and the two across it 0.67 each on average. These counts move charge from anions to cations, so they compare only between sites with like neighbours, and to about 0.03 electron. In our tests such counts followed large changes of a gradient, but not always those of about 10%.", "At V1, V2, Si and N, a coarser mesh of k-points may change the gradient by up to a quarter, or by 0.04 × 10²¹ V/m² where it is small.", "The remaining notes are on the crystal's structure and ground state.", "DFT often gives a metal weak moments that the real one lacks, so this one's may not be real.", "In its magnetic order, a distortion strains the crystal by up to 0.6% and shifts atoms by up to 0.01 Å, which is averaged out in the structure that is given."]}, "run_times": {"this_property": ["r²SCAN single point with electric field gradients, 2 runs (16 atoms, spin-polarised): 61 s (504 k-points) and 73 s (1,040 k-points) on 16 vCPUs (AMD EPYC).", "r²SCAN single point (16 atoms, 648 k-points, spin-polarised): 1.7 min on 16 vCPUs (AMD EPYC).", "Together these used 63 vCPU-minutes."]}}